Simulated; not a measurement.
{"formula": "Na2CdPdCl6", "space_group": "P1", "property": "band gap", "method": {"name": "HSE06, without phonons or spin–orbit coupling, but for the values that name the coupling", "program": "dft", "known_error": "We have no test on such crystals, and in our tests on nine compounds of Pd, Pt or Ir without moments, none an oxide, fluoride or chloride, HSE06 missed the measured gap by 0.3 eV on average, either way."}, "notes": ["If this gap lies between the filled and the empty d levels of Pd, excitations within that shell can absorb light far below it.", "HSE06's band edges were sought on its k-mesh, at points where the ground state's bands lie at or near their edges, and where its own levels pointed to a narrower gap. So a place that symmetry doesn't fix is usually taken from those bands, and is only rough.", "Coordinates of k are in the reciprocal axes of the conventional cell."], "caution": "The crystal's structure or ground state is in some doubt; see the notes after the results.", "values": {"band_gap_eV": 2.67, "gap_type": "indirect", "valence_top_at": "Γ", "conduction_bottom_at": "near k = (0.33, 0.5, 0.17)", "least_direct_gap_eV": 2.81, "least_direct_gap_at": "zone-boundary point k = (0.5, −0.5, 0)", "band_gap_with_spin_orbit_eV": 2.65}, "structure": {"cell": {"a": 6.373, "b": 6.905, "c": 6.852, "alpha": 63.57, "beta": 65.49, "gamma": 89.38}, "sites": [["Na", "1a", 0, 0, 0], ["Na", "1a", 0.4743, 0.504, 0.015], ["Cd", "1a", 0.7842, 0.4099, 0.4278], ["Pd", "1a", 0.2945, 0.926, 0.4141], ["Cl", "1a", 0.0703, 0.1635, 0.2674], ["Cl", "1a", 0.1962, 0.6975, 0.2832], ["Cl", "1a", 0.381, 0.164, 0.5391], ["Cl", "1a", 0.5461, 0.7126, 0.5338], ["Cl", "1a", 0.695, 0.2139, 0.8596], ["Cl", "1a", 0.8854, 0.633, -0.0119]], "relaxed_in": "r²SCAN+rVV10", "starting_structure": "a calculated one from the Alexandria database"}, "ground_state": {"method": "r²SCAN+rVV10", "program": "dft", "energy_above_hull_meV_per_atom": 64, "band_gap_eV": 1.4, "magnetic_order": "none"}, "notes_on_the_results": {"notes": ["The gap with spin–orbit coupling is HSE06's, less the 0.02 eV that the coupling takes from the gap in r²SCAN on this structure.", "The remaining notes are on the crystal's structure and ground state.", "The crystal's relaxation moved far from the starting structure."]}, "run_times": {"this_property": ["HSE06 single point with band energies (10 atoms, 64 k-points, bands at 3 k-points): 35 s on 16 vCPUs (Intel Xeon).", "r²SCAN single point (10 atoms, 48 k-points): 12 s on 4 vCPUs (Intel Xeon).", "r²SCAN single point (10 atoms, 180 k-points): 14 s on 16 vCPUs (Intel Xeon).", "r²SCAN single point with band energies, 2 runs (10 atoms, 48 k-points): 8 s (bands at 74 k-points) and 22 s (bands at 161 k-points) on 16 vCPUs (Intel Xeon).", "r²SCAN single point with band energies (10 atoms, 48 k-points, bands at 15 k-points): 18 s on 4 vCPUs (Intel Xeon).", "r²SCAN+SOC single point with band energies (10 atoms, 48 k-points, with a search for the band edges over many further k-points): 44 s on 16 vCPUs (Intel Xeon).", "Together these used 35 vCPU-minutes.", "Of these, the runs added for a study of the band edges with spin–orbit coupling (methods run: r²SCAN, r²SCAN+SOC) used 25 vCPU-minutes.", "A calculation may also rest on runs that weren't added for it."]}}